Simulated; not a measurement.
{"formula": "BaSr2Zn2", "space_group": "C2/c", "property": "orbital make-up of the electronic states", "method": {"name": "r²SCAN, with Löwdin's projections of the states", "program": "our DFT code", "known_error": "In our tests on 61 crystals, our DFT code and VASP agreed within 0.05 eV on a centre and 1 point on a share nine times in ten, but another choice of orbitals often changes a share by 10 to 60% of itself, and typically moves a centre by 0.1 eV, or by 0.3 for an early metal's d and 0.7 for a metal's p."}, "notes": ["Our DFT code projects the states on free atoms' orbitals, made orthogonal by Löwdin's method, and our own script averages over energy, so counts and shares are approximate.", "A shell's centre is the mean energy of the middle 80% of its filled states, over all its element's atoms, and its marks are the means around their 10% and 90% points. Its count includes its share of the bonds, so a formally empty shell has one too.", "In our tests against measurement (in arXiv:1505.05245 and arXiv:2007.11150), r²SCAN put the d states of Zn and Cd 1.6 to 3.2 eV too high.", "Energies are from the Fermi level, and states are counted down to −17 eV. A shell may have gaps between its marks, so its centre is a mean and needn't be a level. Weight in a distant band can pull a mark far out, and the centre too.", "Densities of states are of both spins, and are converged to about 5%, except beside narrow peaks and in dips. Those at the Fermi level are averaged over about 0.1 eV, so beside a steep edge they take in its tail.", "The rest of the states lies in shells that aren't named, such as most elements' outer s, or in no orbital, as between the atoms. Most metals' empty p shells aren't projected on, so their neighbours' counts and shares take in part of that weight.", "The empty d shells of Ba and Sr are projected on for the shares, and not for the counts.", "The d shells of Ba and Sr are wide enough to take in part of the neighbours' states, so their weight at the Fermi level can be too high.", "These states are calculated without spin–orbit coupling, which would split Ba 5p."], "values": {"filled_shells": {"Ba 5p": {"electrons_per_atom": 6.0, "centre_eV": -14.38, "lower_mark_eV": -14.5, "upper_mark_eV": -14.3}, "Zn 3d": {"electrons_per_atom": 10.0, "centre_eV": -7.3, "lower_mark_eV": -7.6, "upper_mark_eV": -7.0}}, "states_at_the_fermi_level_per_eV_per_atom": 0.64, "mean_states_per_eV_per_atom_in_ranges_from_the_fermi_level": {"−1.5 to 0 eV": 0.64, "−0.3 to 0 eV": 0.8, "0 to 0.3 eV": 0.91, "0 to 1.5 eV": 1.01}, "shares_at_the_fermi_level_percent": {"Sr 4d": 42, "Ba 5d": 26, "the rest": 32}, "states_at_the_fermi_level_per_eV_per_atom_of_its_element": {"Ba 5d": 0.81, "Sr 4d": 0.67, "Zn 3d": 0.004}}, "structure": {"cell": {"a": 15.279, "b": 6.896, "c": 8.554, "beta": 119.93}, "sites": [["Ba", "4e", 0, 0.1002, 0.25], ["Sr", "8f", 0.2061, 0.4578, 0.8143], ["Zn", "8f", 0.0332, 0.3832, 0.9223]], "relaxed_in": "r²SCAN", "starting_structure": "a calculated one from the Alexandria database"}, "ground_state": {"method": "r²SCAN", "program": "our DFT code", "energy_above_hull_meV_per_atom": null, "magnetic_order": "ferrimagnetic"}, "notes_on_the_results": {"notes": ["Within 1.5 eV of the Fermi level the density of states, per eV and atom and averaged over about 0.1 eV, is highest (1.33) at +1.35 eV. Within 1.5 eV of the Fermi level it is lowest (0.41) at −1.30 eV.", "The remaining notes are on the crystal's structure and ground state.", "The spin density's absolute value adds up to 1.21 μB per formula unit, and the moments within atomic spheres, without their signs, to 0.08. Before it's relaxed, this state lies 7.0 meV per atom below the one without spin. DFT often gives a metal weak moments that the real one lacks, so this one's may not be real.", "The energy above the hull has no value, since the competing phases weren't searched for spins that no one atom holds, which could lower them too. Another structure of this formula, one from Alexandria in space group P4/mbm, lies 18 meV per atom below the crystal's state without spin."]}, "run_times": {"this_property": ["Our DFT code, r²SCAN single point with density of states, 4 runs (10 atoms, 180 k-points, 1,089-point k-mesh for the density of states, spin-polarised): 3.8 to 7.9 min each on 16 vCPUs (Intel Xeon), summing to 25 min.", "Of these, the runs added for the analysis of the shells (methods run: r²SCAN) used 3.1 vCPU-hours.", "Of these, the runs added for the analysis of the Fermi level (methods run: r²SCAN) used 3.5 vCPU-hours.", "A calculation may also rest on runs that weren't added for it."]}}